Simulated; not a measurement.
{"formula": "AcAu3Sc4O12", "space_group": "Im-3", "property": "band gap", "method": {"name": "HSE06, without phonons or spin–orbit coupling, but for the values that name the coupling", "program": "dft", "known_error": "In our one test on a compound with trivalent Cu, Ag or Au, the mixed-valent AgO, HSE06's gap was a few tenths of an eV narrower than the measured one, though it often overstates other metals' gaps between d levels."}, "notes": ["If this gap lies between the filled and the empty d levels of Au, excitations within that shell can absorb light far below it.", "HSE06's band edges were sought on its k-mesh, at points where the ground state's bands lie at or near their edges, and where its own levels pointed to a narrower gap. So a place that symmetry doesn't fix is usually taken from those bands, and is only rough.", "The change that spin–orbit coupling makes to the gap is from HSE06 made self-consistent with it.", "Coordinates of k are in the reciprocal axes of the conventional cell."], "structure": {"cell": {"a": 7.885}, "sites": [["Au", "6b", 0, 0.5, 0.5], ["Sc", "8c", 0.25, 0.25, 0.25], ["Ac", "2a", 0, 0, 0], ["O", "24g", 0, 0.1668, 0.3042]], "relaxed_in": "r²SCAN", "starting_structure": "a calculated one from the Alexandria database"}, "values": {"band_gap_eV": 3.35, "gap_type": "indirect", "valence_top_at": "near k = (0.44, 0, 0)", "conduction_bottom_at": "Γ", "least_direct_gap_eV": 3.52, "least_direct_gap_at": "near k = (0.33, 0, 0)", "band_gap_with_spin_orbit_eV": 3.35, "least_direct_gap_with_spin_orbit_eV": 3.53}, "ground_state": {"method": "r²SCAN", "program": "dft", "energy_above_hull_meV_per_atom": 0, "band_gap_eV": 2.09, "band_gap_with_spin_orbit_eV": 2.08, "magnetic_order": "none"}, "notes_on_the_results": {"notes": ["In hindsight, the test on AgO probably shows no error of HSE06's."]}, "run_times": {"this_property": ["HSE06 single point with band energies, 2 runs (20 atoms): 18 s (3×3×3 k-mesh, bands at 3 k-points) and 24 s (32 k-points, bands at 2 k-points) on 32 vCPUs (Intel Xeon).", "HSE06+SOC single point with band energies (20 atoms, 3×3×3 k-mesh, bands at 3 k-points): 7.3 min on 32 vCPUs (Intel Xeon).", "Together these used 4.3 vCPU-hours."]}}